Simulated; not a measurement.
{"formula": "Ca2Rh3Ir3B4", "space_group": "P2/m", "property": "plasma frequency and Fermi velocity", "method": {"name": "r²SCAN", "program": "The DFT code and BoltzTraP2 26.3.1", "known_error": "In our tests on 28 metals, its plasma frequencies missed the measured ones by 13% in the median and were mostly too high, most of all in the magnets Fe and FeSn, at 1.7 and 2.6 times the measured."}, "notes": ["BoltzTraP2 interpolated the bands from 935 irreducible k-points. The sums over the Fermi surface are at 300 K, without spin–orbit coupling. The plasma frequency is Drude's, unscreened. All electrons are taken to have one mean free path λ, which isn't calculated. Correlations that make electrons heavier are left out."], "structure": {"cell": {"a": 5.574, "b": 2.919, "c": 9.686, "beta": 90.13}, "sites": [["Ca", "2m", 0.2505, 0, 0.2502], ["Rh", "1b", 0, 0.5, 0], ["Rh", "1e", 0.5, 0.5, 0], ["Rh", "1f", 0, 0.5, 0.5], ["Ir", "1h", 0.5, 0.5, 0.5], ["Ir", "2n", 0.2491, 0.5, 0.7507], ["B", "2m", 0.2495, 0, 0.9164], ["B", "2m", 0.2508, 0, 0.5842]], "relaxed_in": "r²SCAN", "starting_structure": "a calculated one, made by putting other elements into a structure from the Materials Project or the Crystallography Open Database and relaxing it with the learned potential PET-OMat"}, "values": {"plasma_frequency_eV": 3.89, "rms_fermi_velocity_1e5_m_per_s": 6.67, "resistivity_times_mean_free_path_1e-16_ohm_m2": 22.5, "lowest_plasma_frequency_eV": 3.72, "highest_plasma_frequency_eV": 4.16, "resistivity_times_mean_free_path_along_best_axis_1e-16_ohm_m2": 19.3, "resistivity_times_mean_free_path_along_worst_axis_1e-16_ohm_m2": 24.9}, "ground_state": {"method": "r²SCAN", "program": "dft", "energy_above_hull_meV_per_atom": 11, "magnetic_order": "none"}, "notes_on_the_results": {"notes": ["The plasma frequency is 4.16 eV along b, 3.77 at 14° from c and 3.72 at 14° from the normal to the bc plane, with a root mean square of 3.89. On their own k-mesh, these sums have 0.17 states per eV and atom at the Fermi level.", "The resistivity times λ is 19.3 × 10⁻¹⁶ Ω m² along b, 24.3 at 8° from c and 24.9 at 8° from the normal to the bc plane, with a harmonic mean of 22.5."]}, "run_times": {"this_property": ["r²SCAN single point with band energies, 5 runs (12 atoms, 270 k-points): from 11 s (bands at 131 k-points) to 21 s (bands at 320 k-points) on 16 vCPUs (AMD EPYC), summing to 80 s.", "BoltzTraP2, band interpolation and Boltzmann transport, 3 runs (12 atoms, 5 bands): from 8 s (935 irreducible k-points) to 10 s (349 irreducible k-points) on 4 vCPUs (AMD EPYC), summing to 27 s.", "Together these used 23 vCPU-minutes."]}}